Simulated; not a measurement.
{"material": "PbBi₂Te₄ on PtSTe", "family": "stacked monolayers of unlike semiconductors", "design": {"first": "PtSTe", "second": "PbBi2Te4"}, "what": "The band offsets of one monolayer on another. The barrier for an electron is the second sheet's conduction edge less the first's, and for a hole the first's valence edge less the second's. Where a sheet's two faces are of different elements, the one named last faces the other sheet. A polar sheet's free structure may be given either way up. No sheet's stability was tested. Structures are Cartesian, in Å.", "method": "The programs are VASP 6.6.1 (our patched build r9) and our DFT code, both without spin polarisation. Each free sheet is relaxed in r²SCAN+rVV10 in VASP, within its structure type, after a rough relaxation in PBEsol. Its band edges against the vacuum are from HSE06 in VASP, plus a shift by spin–orbit coupling. Its r²SCAN edges, which are given for comparison, are also VASP's, without the coupling. For PtSTe, the spin–orbit shift is from r²SCAN in VASP. The rise in the vacuum level across PtSTe is from HSE06 in VASP, without the coupling. For PbBi₂Te₄, the spin–orbit shift is the difference between HSE06's bands with and without the coupling, in our DFT code. That sheet's bands are then interpolated onto a finer k-mesh, with the help of r²SCAN's bands with the coupling, also from our DFT code. A slightly strained common cell gives the spacing, the binding and the dipole that joining makes, which is added to the offsets. The stack is relaxed in r²SCAN+rVV10 in VASP, with no dipole correction. Its binding and dipole are from single points in r²SCAN+rVV10 in our DFT code, with a dipole correction and without spin–orbit coupling. The common cell stands for a twisted or incommensurate stack, on which the spacing and binding depend. The sheets' mixing of states and screening of each other are left out, as are excitons, and an alloy is one ordered cell. The check against measurements used only VASP, with spin–orbit shifts from r²SCAN, so the steps in our DFT code are untested against measurement.", "check_against_measurements": {"summary": "No barrier for electrons was scored against a measurement in this family. Five between dichalcogenides of Mo, W or Pt were missed by 0.07 eV on average (Baranowski 2017, Li 2021, Catanzaro 2023, Zhao 2024, Zhang 2025). The one that was found for another sheet, from MoS₂ into BN, is converted from two measurements for holes that disagree (Xing 2020, Huberich 2026), and the calculation is 1.3 eV under their mean. The barrier for holes failed its check, mostly through doubtful measurements that it missed by up to 2.8 eV, as from WSe₂ into SnS₂ (Zribi 2019). It was 0.4 to 0.5 eV too small into BN from three dichalcogenides (Ulstrup 2019, Sushko 2020, Magorrian 2022), and 0.4 too large from MoSe₂ into PbI₂ (Xiao 2020). From WS₂ into GaS it is 0.97 eV, against 0.58 for stoichiometric GaS and 0.92 for a sulphur-poor film (Lu 2021). The least change below is a guess from those misses. No binding energy was checked.", "properties": {"barrier for electrons": {"bar": "unchecked", "least_change_taken_as_resolved": "0.6 eV"}}, "failed": {"barrier for holes": "an error in a change of 1.12 eV, against a bar of 0.35 and 1.07 for predicting no change, mostly through three doubtful measurements among nine"}}, "caution": "Some of these results are doubtful; see the notes after them.", "first": {"name": "PtSTe", "formula": "PtTeS", "structure_type": "octahedra, like CdI₂", "edges_against_the_facing_vacuum_eV": {"r2SCAN": {"valence": -4.989, "conduction": -3.911}, "HSE06": {"valence": -5.158, "conduction": -3.717}, "HSE06_with_spin_orbit_shift": {"valence": -4.976, "conduction": -3.746}}, "edges_in_this_cell's_zone": ["Γ", "K"], "gap_eV": 1.23, "least_direct_gap_eV": 1.786, "vacuum_rise_from_far_to_facing_side_eV": -1.621, "before_relaxing": {"symbols": ["S", "Pt", "Te"], "cell": [[3.4463, 0.0, 0.0], [-1.72315, 2.984583, 0.0], [0.0, 0.0, 17.243592]], "positions": [[-0.0, 1.989722, 7.0], [0.0, 0.0, 8.359818], [1.72315, 0.994861, 10.243592]]}, "relaxed": {"symbols": ["S", "Pt", "Te"], "cell": [[3.755893, 0.0, 0.0], [-1.877947, 3.252699, 0.0], [0.0, 0.0, 16.6527]], "positions": [[-0.0, 2.168466, 7.0], [-0.0, 0.0, 8.208981], [1.877947, 1.084233, 9.6527]]}}, "second": {"name": "PbBi2Te4", "formula": "PbBi2Te4", "structure_type": "seven planes, like GeBi₂Te₄", "edges_against_the_facing_vacuum_eV": {"r2SCAN": {"valence": -5.625, "conduction": -4.274}, "HSE06": {"valence": -5.757, "conduction": -4.276}, "HSE06_with_spin_orbit_shift": {"valence": -5.534, "conduction": -5.085}}, "edges_in_this_cell's_zone": ["0.12 Å⁻¹ from Γ", "Γ"], "gap_eV": 0.449, "least_direct_gap_eV": 0.602, "vacuum_rise_from_far_to_facing_side_eV": 0.0, "before_relaxing": {"symbols": ["Bi", "Te", "Te", "Pb", "Te", "Bi", "Te"], "cell": [[4.467684, -0.0, 0.0], [-2.233842, 3.869128, 0.0], [0.0, 0.0, 25.323528]], "positions": [[0.0, -0.0, 16.65275], [0.0, 2.579418, 14.619537], [2.233842, 1.289709, 18.323528], [2.233842, 1.289709, 12.661764], [0.0, 0.0, 10.703991], [0.0, 2.579418, 8.670778], [2.233842, 1.289709, 7.0]]}, "relaxed": {"symbols": ["Bi", "Te", "Te", "Pb", "Te", "Bi", "Te"], "cell": [[4.429005, 0.0, 0.0], [-2.214503, 3.835631, 0.0], [0.0, 0.0, 25.330709]], "positions": [[2.214503, 3.835631, 16.651741], [0.0, 2.557087, 14.618971], [2.214503, 1.278544, 18.330709], [2.214503, 1.278544, 12.665354], [4.429005, 0.0, 10.711737], [0.0, 2.557087, 8.678968], [2.214503, 1.278544, 7.0]]}}, "alignment": "type III, with the conduction edge of PbBi₂Te₄ 0.03 eV below the valence edge of PtSTe", "barriers_from_first_into_second_eV": {"electron": -1.256, "hole": 0.475}, "stack": {"principal_strains": [[0.0107, 0.0107], [-0.0103, -0.0103]], "spacing_A": 3.652, "rigid_binding_meV_per_A2": 14.38, "rise_of_second_sheet_by_the_dipole_eV": 0.083, "before_relaxing": {"symbols": ["S", "Pt", "Te", "S", "Pt", "Te", "S", "Pt", "Te", "S", "Pt", "Te", "Bi", "Te", "Te", "Pb", "Te", "Bi", "Te", "Bi", "Te", "Te", "Pb", "Te", "Bi", "Te", "Bi", "Te", "Te", "Pb", "Te", "Bi", "Te"], "cell": [[7.591943, 0.0, 0.0], [-3.795972, 6.574815, 0.0], [0.0, 0.0, 31.565409]], "positions": [[0.0, 2.191605, 7.0], [0.0, 0.0, 8.208981], [1.897986, 1.095803, 9.6527], [-1.897986, 5.479013, 7.0], [-1.897986, 3.287408, 8.208981], [0.0, 4.38321, 9.6527], [3.795971, 2.191605, 7.0], [3.795971, 0.0, 8.208981], [5.693958, 1.095803, 9.6527], [1.897985, 5.479013, 7.0], [1.897985, 3.287408, 8.208981], [3.795972, 4.38321, 9.6527], [0.309999, 0.17, 14.913668], [1.575323, 2.361605, 16.946438], [-0.955324, 2.361604, 13.2347], [-0.955324, 2.361604, 18.900055], [4.105971, 2.361605, 20.853672], [1.575323, 2.361605, 22.886441], [-0.955324, 2.361604, 24.565409], [0.309999, 4.55321, 14.913668], [5.371295, 0.17, 16.946438], [2.840647, 0.169999, 13.2347], [2.840647, 0.169999, 18.900055], [0.31, 0.17, 20.853672], [5.371295, 0.17, 22.886441], [2.840647, 0.169999, 24.565409], [4.10597, 2.361605, 14.913668], [-2.220649, 4.55321, 16.946438], [2.840647, 4.55321, 13.2347], [2.840647, 4.55321, 18.900055], [0.309999, 4.55321, 20.853672], [-2.220649, 4.55321, 22.886441], [2.840647, 4.55321, 24.565409]]}, "relaxed": {"symbols": ["S", "Pt", "Te", "S", "Pt", "Te", "S", "Pt", "Te", "S", "Pt", "Te", "Bi", "Te", "Te", "Pb", "Te", "Bi", "Te", "Bi", "Te", "Te", "Pb", "Te", "Bi", "Te", "Bi", "Te", "Te", "Pb", "Te", "Bi", "Te"], "cell": [[7.591943, 0.0, 0.0], [-3.795972, 6.574815, 0.0], [0.0, 0.0, 31.649444]], "positions": [[0.006877, 2.190539, 7.0], [-0.001617, 0.000473, 8.189577], [1.890248, 1.10555, 9.604127], [-1.900259, 5.475212, 7.000456], [-1.891695, 3.283145, 8.190674], [0.001773, 4.386273, 9.617478], [3.797097, 2.191976, 7.00054], [3.790229, -0.000232, 8.193098], [5.68602, 1.087277, 9.609252], [1.893192, 5.483873, 7.000963], [1.898684, 3.29242, 8.19046], [3.811104, 4.379152, 9.595624], [0.308439, 0.172575, 14.96318], [1.57823, 2.355759, 16.99434], [-0.947996, 2.372889, 13.25132], [-0.955712, 2.36194, 18.957434], [4.106122, 2.361565, 20.909546], [1.57506, 2.362908, 22.955079], [-0.955207, 2.361236, 24.649004], [0.309095, 4.552997, 14.965466], [5.374272, 0.174935, 16.992794], [2.853773, 0.157124, 13.258175], [2.839993, 0.16982, 18.957107], [0.309831, 0.169975, 20.907368], [5.370526, 0.16909, 22.954927], [2.84032, 0.169461, 24.6486], [4.108606, 2.359558, 14.961843], [-2.227397, 4.554154, 16.994819], [2.819109, 4.554669, 13.267331], [2.842012, 4.55296, 18.95701], [0.310331, 4.553296, 20.910996], [-2.219915, 4.551843, 22.954671], [2.840498, 4.553367, 24.649444]]}}, "notes_on_the_results": {"warnings": ["Whatever its alignment is said to be, the junction has next to no gap, by HSE06's or r²SCAN's edges or at the k-points of the strained stack. Electrons can then cross between the sheets, which the stack's coarse k-mesh counts badly, so the dipole, the barriers and the type of alignment are unreliable.", "PbBi₂Te₄ isn't polar when free, but distorts in the stack. By our DFT code's single point on that sheet alone, the vacuum level then falls by 0.05 eV across it (10% of the smaller gap), from the first sheet's side to the second's. The dipole and the barriers leave that step out. It may be an artefact of relaxing a polar stack with no dipole correction."]}, "run_times": ["HSE06 bands of a free sheet in our DFT code, on 12×12 k-points (7 atoms): 84 s on 16 vCPUs (Intel Xeon).", "HSE06 bands of a free sheet with spin–orbit coupling in our DFT code, on 12×12 k-points (7 atoms): 1,118 s on 16 vCPUs (Intel Xeon).", "r²SCAN bands of a free sheet with spin–orbit coupling in our DFT code, on 24×24 k-points (7 atoms): 52 s on 16 vCPUs (Intel Xeon).", "single point in r²SCAN+rVV10, in our DFT code, 3 runs (12 to 33 atoms): 16 to 40 s each on 8 vCPUs (AMD EPYC)."]}